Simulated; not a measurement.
{"formula": "Sr3Nb4O12", "space_group": "Im-3", "property": "surface energy and work function", "of": {"face": "(1 1 0)", "terminations": ["2 O, with Sr2Nb2O2 at 1.32 Å beneath it as cut", "2 O, with O at 1.27 Å beneath it as cut"]}, "method": {"name": "r²SCAN on a slab", "program": "dft", "known_error": "In our r²SCAN tests, work functions were 0.2 eV too low on average and up to 0.7 (37 faces of 16 crystals), and five elements' mean surface energies within 21% of measurement; compounds' are untested."}, "notes": ["The surface stress is rough: in our test on one face of a metal, it went from 0.8 to 1.9 N/m with the mesh and the thickness.", "The cut parts a slightly buckled plane of atoms, and a face that ends in the whole plane can have very different values.", "The cut breaks 19.9 Sr–O (2.71 to 2.94 Å) and 8.9 Nb–O (2.00 Å) bonds per nm², for the two new faces together.", "The slab's two sides differ, so its energy and stress are their means, and any pair of numbers is in the order of the terminations.", "The slab is bare and stoichiometric. A learned potential (PET-OMat) chose its cut and starting positions, from which r²SCAN relaxed it, with its middle held. A reconstruction may have been missed, and no other thickness was tried."], "values": {"mean_surface_energy_J_per_m2": 1.43, "work_function_eV": [3.07, 4.0], "mean_tensile_surface_stress_averaged_over_directions_N_per_m": 0.6, "outer_atoms_move_out_from_slab_middle_A": [{"O": -0.28}, {"O": -0.2}]}, "structure": {"cell": {"a": 7.994}, "sites": [["Sr", "6b", 0, 0.5, 0.5], ["Nb", "8c", 0.25, 0.25, 0.25], ["O", "24g", 0, 0.2458, 0.2661]], "relaxed_in": "r²SCAN", "starting_structure": "a calculated one from the Alexandria database", "slab": {"atoms": 38, "thickness_A": 11.3, "surface_cell": {"a": 6.92, "b": 6.92, "gamma": 109.5}}}, "ground_state": {"method": "r²SCAN", "program": "dft", "energy_above_hull_meV_per_atom": 2, "magnetic_order": "none"}, "notes_on_the_results": {"notes": ["Another cut of this face gives 1.51 J/m², as the mean of its two sides."]}, "run_times": {"this_property": ["The learned potential PET-OMat, first guess at the structure, which DFT may not use (19 atoms): 11 s on 4 vCPUs (AMD EPYC).", "The learned potential PET-OMat, screening and relaxations of candidate slabs, 4 runs: from 1.9 min (at most 112 atoms, 1 face) to 3.2 min (at most 200 atoms, 2 faces) on 16 vCPUs, summing to 11 min.", "r²SCAN relaxation in a fixed cell, 3 runs (cell with vacuum): from 66 s (57 atoms, 25 k-points, 7 steps) to 4.5 min (76 atoms, 24 k-points, 9 steps) on 16 vCPUs (AMD EPYC), summing to 6.7 min.", "r²SCAN single point, 5 runs: from 2.0 min (57 atoms, 49 k-points, cell with vacuum) to 14 min (38 atoms, 64 k-points, cell with vacuum) on 4 vCPUs, summing to 28 min.", "r²SCAN single point (76 atoms, 40 k-points, cell with vacuum): 9 s on one H100 GPU.", "r²SCAN relaxation in a fixed cell, 2 runs (76 atoms, cell with vacuum): 3.9 min (18 k-points, 8 steps) and 6.5 min (24 k-points, 12 steps) on 16 vCPUs (AMD EPYC).", "r²SCAN single point, 3 runs: from 2.1 min to 3.2 min (both of those: 76 atoms, 40 k-points, cell with vacuum) on 16 vCPUs (AMD EPYC), summing to 7.7 min.", "Together these used 11 vCPU-hours and 9 s of an H100.", "These runs were for 5 cuts of its faces together."]}}